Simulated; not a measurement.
{"material": "amorphous Ge₀.₈B₀.₂O₁.₉ on 4H-SiC", "family": "amorphous insulators on GaN and silicon carbide", "design": {"channel": "4H-SiC", "host": "Ge", "guest": "B", "share": 0.2, "nitrogen": 0}, "what": "one periodic stack of amorphous Ge₀.₈B₀.₂O₁.₉ and 4H-SiC(0001), with two interfaces", "formula": "B8C120Ge32H24O88Si120", "method": "Quenched from the melt with the learned potential PET-MAD, and partly relaxed in r²SCAN with the channel's inner planes held. The barriers use this stack's line-up, HSE06 edges for the channel, and dielectric-dependent PBE0 edges for the vibrating glass. The channel is two mirrored halves, whose backs are capped with hydrogen and face each other across a gap.", "check_against_measurements": {"summary": "Barriers for holes were compared with 18 photoemission values from three groups, mostly of simple oxides on GaN. A change of insulator within one group's values was 0.63 eV off, against 1.03 eV for predicting no change, but among the metal oxides alone it was hardly better than predicting no change. Barriers for electrons failed the same check (1.6 eV off, no better than no change), and oxynitrides, the interface's own dipole and the other properties are unchecked.", "properties": {"barrier for holes": {"bar": "missed, with an error in a change of 0.63 eV, where 0.5 was allowed and predicting no change gives 1.03", "least_change_taken_as_resolved": "0.65 eV"}}, "failed": {"barrier for electrons": "an error in a change of 1.63 eV, against a bar of 0.50 and 1.60 for predicting no change"}}, "known_limit": "Against 12 measured cases on GaN and SiC, ten of this method's conduction edges were within about 0.8 eV, as often high as low. MgO's was about 3 eV too low, and that of an oxide of Al and Ti 1.5 eV too high. So a change in the barrier for electrons between insulators was no better than predicting none.", "caveats": ["By our own rule, a cell is partly crystallised if its cations' strongest Bragg peak is over half a perfect crystal's. Glassy ones have 0.15 to 0.4 of it, and some lie between.", "The hybrid's gaps of these glasses can miss those of real films by about 2 eV either way. Silica's is 9.9 eV against a measured 8.9 (Afanas'ev and Stesmans, 2000), and MgO's barriers on GaN are 2.3 eV for holes and 0.1 for electrons, against a measured 1.2 and 2.8 (Supardan and colleagues, 2019)."], "quench_ps": 13.8, "partly_crystallised": false, "strongest_bragg_peak_of_the_cations": 0.248, "barriers_ev": {"electrons": -0.629, "holes": 4.821}, "r2scan_gap_at_one_k_point_ev": 0.129, "largest_force_left_ev_angstrom": 0.061, "structure_from_learned_potential": {"lattice_angstrom": [[9.228, 5.328, 0.0], [-9.228, 5.328, 0.0], [0.0, 0.0, 48.894]], "sites_fractional": [["Si", 0.0073, 0.5032, 0.5617], ["Si", 0.1643, 0.8317, 0.5606], ["Si", 0.0045, 0.0073, 0.5605], ["Si", 0.1696, 0.3358, 0.5584], ["Si", 0.3319, 0.6653, 0.5609], ["Si", 0.3333, 0.1691, 0.5585], ["Si", 0.4998, 0.5013, 0.5602], ["Si", 0.6698, 0.8385, 0.5585], ["Si", 0.5037, 0.0103, 0.5622], ["Si", 0.6671, 0.3376, 0.5602], ["Si", 0.831, 0.6763, 0.5608], ["Si", 0.8369, 0.1716, 0.5603], ["C", 0.1684, 0.6689, 0.5472], ["C", 0.3335, 0.0006, 0.5482], ["C", 0.1676, 0.1694, 0.5461], ["C", 0.3353, 0.5021, 0.5468], ["C", 0.5, 0.8386, 0.5492], ["C", 0.5008, 0.3361, 0.5468], ["C", 0.6642, 0.6681, 0.5465], ["C", 0.8374, 0.0053, 0.5471], ["C", 0.6695, 0.1714, 0.5476], ["C", 0.8374, 0.5072, 0.5498], ["C", 0.0006, 0.8382, 0.5479], ["C", 0.0025, 0.3364, 0.5472], ["Si", 0.1667, 0.6668, 0.5091], ["Si", 0.3335, 0.9996, 0.5094], ["Si", 0.1665, 0.1668, 0.5083], ["Si", 0.3338, 0.5005, 0.5087], ["Si", 0.4993, 0.8345, 0.5097], ["Si", 0.5002, 0.334, 0.5087], ["Si", 0.666, 0.6662, 0.5086], ["Si", 0.8345, 0.0011, 0.5089], ["Si", 0.6669, 0.1671, 0.5092], ["Si", 0.8344, 0.5016, 0.51], ["Si", 1.0, 0.8341, 0.5093], ["Si", 0.0002, 0.334, 0.5089], ["C", 0.1667, 0.5, 0.4962], ["C", 0.3333, 0.8333, 0.4962], ["C", 0.1667, 1.0, 0.4962], ["C", 0.3333, 0.3333, 0.4962], ["C", 0.5, 0.6667, 0.4962], ["C", 0.5, 0.1667, 0.4962], ["C", 0.6667, 0.5, 0.4962], ["C", 0.8333, 0.8333, 0.4962], ["C", 0.6667, 1.0, 0.4962], ["C", 0.8333, 0.3333, 0.4962], ["C", 0.0, 0.6667, 0.4962], ["C", 0.0, 0.1667, 0.4962], ["Si", 0.1667, 0.5, 0.4575], ["Si", 0.3333, 0.8333, 0.4575], ["Si", 0.1667, 1.0, 0.4575], ["Si", 0.3333, 0.3333, 0.4575], ["Si", 0.5, 0.6667, 0.4575], ["Si", 0.5, 0.1667, 0.4575], ["Si", 0.6667, 0.5, 0.4575], ["Si", 0.8333, 0.8333, 0.4575], ["Si", 0.6667, 1.0, 0.4575], ["Si", 0.8333, 0.3333, 0.4575], ["Si", 0.0, 0.6667, 0.4575], ["Si", 0.0, 0.1667, 0.4575], ["C", 0.1667, 0.6667, 0.4446], ["C", 0.3333, 0.0, 0.4446], ["C", 0.1667, 0.1667, 0.4446], ["C", 0.3333, 0.5, 0.4446], ["C", 0.5, 0.8333, 0.4446], ["C", 0.5, 0.3333, 0.4446], ["C", 0.6667, 0.6667, 0.4446], ["C", 0.8333, 0.0, 0.4446], ["C", 0.6667, 0.1667, 0.4446], ["C", 0.8333, 0.5, 0.4446], ["C", 0.0, 0.8333, 0.4446], ["C", 0.0, 0.3333, 0.4446], ["Si", 0.1667, 0.6667, 0.406], ["Si", 0.3333, 0.0, 0.406], ["Si", 0.1667, 0.1667, 0.406], ["Si", 0.3333, 0.5, 0.406], ["Si", 0.5, 0.8333, 0.406], ["Si", 0.5, 0.3333, 0.406], ["Si", 0.6667, 0.6667, 0.406], ["Si", 0.8333, 0.0, 0.406], ["Si", 0.6667, 0.1667, 0.406], ["Si", 0.8333, 0.5, 0.406], ["Si", 0.0, 0.8333, 0.406], ["Si", 0.0, 0.3333, 0.406], ["C", 1.0, 0.5, 0.3932], ["C", 0.1667, 0.8333, 0.3932], ["C", 0.0, 0.0, 0.3932], ["C", 0.1667, 0.3333, 0.3932], ["C", 0.3333, 0.6667, 0.3932], ["C", 0.3333, 0.1667, 0.3932], ["C", 0.5, 0.5, 0.3932], ["C", 0.6667, 0.8333, 0.3932], ["C", 0.5, 1.0, 0.3932], ["C", 0.6667, 0.3333, 0.3932], ["C", 0.8333, 0.6667, 0.3932], ["C", 0.8333, 0.1667, 0.3932], ["Si", 1.0, 0.5, 0.3545], ["Si", 0.1667, 0.8333, 0.3545], ["Si", 0.0, 0.0, 0.3545], ["Si", 0.1667, 0.3333, 0.3545], ["Si", 0.3333, 0.6667, 0.3545], ["Si", 0.3333, 0.1667, 0.3545], ["Si", 0.5, 0.5, 0.3545], ["Si", 0.6667, 0.8333, 0.3545], ["Si", 0.5, 1.0, 0.3545], ["Si", 0.6667, 0.3333, 0.3545], ["Si", 0.8333, 0.6667, 0.3545], ["Si", 0.8333, 0.1667, 0.3545], ["C", 0.1667, 0.6667, 0.3416], ["C", 0.3333, 0.0, 0.3416], ["C", 0.1667, 0.1667, 0.3416], ["C", 0.3333, 0.5, 0.3416], ["C", 0.5, 0.8333, 0.3416], ["C", 0.5, 0.3333, 0.3416], ["C", 0.6667, 0.6667, 0.3416], ["C", 0.8333, 0.0, 0.3416], ["C", 0.6667, 0.1667, 0.3416], ["C", 0.8333, 0.5, 0.3416], ["C", 0.0, 0.8333, 0.3416], ["C", 0.0, 0.3333, 0.3416], ["H", 0.1667, 0.6667, 0.3197], ["H", 0.3333, 0.0, 0.3197], ["H", 0.1667, 0.1667, 0.3197], ["H", 0.3333, 0.5, 0.3197], ["H", 0.5, 0.8333, 0.3197], ["H", 0.5, 0.3333, 0.3197], ["H", 0.6667, 0.6667, 0.3197], ["H", 0.8333, 0.0, 0.3197], ["H", 0.6667, 0.1667, 0.3197], ["H", 0.8333, 0.5, 0.3197], ["H", 0.0, 0.8333, 0.3197], ["H", 0.0, 0.3333, 0.3197], ["Si", 0.9975, 0.4999, 0.9995], ["Si", 0.1654, 0.8317, 0.9993], ["Si", 0.0023, 0.0085, 0.0005], ["Si", 0.1685, 0.3374, 0.0012], ["Si", 0.3331, 0.6688, 0.0012], ["Si", 0.3312, 0.1664, 0.9986], ["Si", 0.4991, 0.5027, 0.9988], ["Si", 0.6646, 0.839, 0.9991], ["Si", 0.5042, 0.001, 0.0], ["Si", 0.673, 0.3378, 0.9982], ["Si", 0.8386, 0.6736, 0.9984], ["Si", 0.8356, 0.1719, 0.9997], ["C", 0.1651, 0.6666, 0.0128], ["C", 0.3345, 0.0004, 0.0114], ["C", 0.1696, 0.1709, 0.0135], ["C", 0.3354, 0.5029, 0.0139], ["C", 0.4995, 0.8343, 0.0138], ["C", 0.5013, 0.3347, 0.0106], ["C", 0.6685, 0.6708, 0.0107], ["C", 0.8328, 0.003, 0.0125], ["C", 0.6682, 0.1699, 0.0129], ["C", 0.8342, 0.5056, 0.0127], ["C", 0.0023, 0.8389, 0.0125], ["C", 0.0011, 0.3357, 0.0133], ["Si", 0.1659, 0.6664, 0.0513], ["Si", 0.3336, 0.0001, 0.0508], ["Si", 0.1674, 0.1673, 0.0517], ["Si", 0.3339, 0.5005, 0.0518], ["Si", 0.5001, 0.8335, 0.0518], ["Si", 0.5003, 0.3334, 0.0504], ["Si", 0.6671, 0.6673, 0.0505], ["Si", 0.833, 0.0005, 0.0512], ["Si", 0.6671, 0.1676, 0.0512], ["Si", 0.8333, 0.5011, 0.051], ["Si", 0.0002, 0.8339, 0.0511], ["Si", 1.0, 0.3337, 0.0515], ["C", 0.1667, 0.5, 0.0643], ["C", 0.3333, 0.8333, 0.0643], ["C", 0.1667, 1.0, 0.0643], ["C", 0.3333, 0.3333, 0.0643], ["C", 0.5, 0.6667, 0.0643], ["C", 0.5, 0.1667, 0.0643], ["C", 0.6667, 0.5, 0.0643], ["C", 0.8333, 0.8333, 0.0643], ["C", 0.6667, 1.0, 0.0643], ["C", 0.8333, 0.3333, 0.0643], ["C", 0.0, 0.6667, 0.0643], ["C", 0.0, 0.1667, 0.0643], ["Si", 0.1667, 0.5, 0.103], ["Si", 0.3333, 0.8333, 0.103], ["Si", 0.1667, 1.0, 0.103], ["Si", 0.3333, 0.3333, 0.103], ["Si", 0.5, 0.6667, 0.103], ["Si", 0.5, 0.1667, 0.103], ["Si", 0.6667, 0.5, 0.103], ["Si", 0.8333, 0.8333, 0.103], ["Si", 0.6667, 1.0, 0.103], ["Si", 0.8333, 0.3333, 0.103], ["Si", 0.0, 0.6667, 0.103], ["Si", 0.0, 0.1667, 0.103], ["C", 0.1667, 0.6667, 0.1159], ["C", 0.3333, 0.0, 0.1159], ["C", 0.1667, 0.1667, 0.1159], ["C", 0.3333, 0.5, 0.1159], ["C", 0.5, 0.8333, 0.1159], ["C", 0.5, 0.3333, 0.1159], ["C", 0.6667, 0.6667, 0.1159], ["C", 0.8333, 0.0, 0.1159], ["C", 0.6667, 0.1667, 0.1159], ["C", 0.8333, 0.5, 0.1159], ["C", 0.0, 0.8333, 0.1159], ["C", 0.0, 0.3333, 0.1159], ["Si", 0.1667, 0.6667, 0.1545], ["Si", 0.3333, 0.0, 0.1545], ["Si", 0.1667, 0.1667, 0.1545], ["Si", 0.3333, 0.5, 0.1545], ["Si", 0.5, 0.8333, 0.1545], ["Si", 0.5, 0.3333, 0.1545], ["Si", 0.6667, 0.6667, 0.1545], ["Si", 0.8333, 0.0, 0.1545], ["Si", 0.6667, 0.1667, 0.1545], ["Si", 0.8333, 0.5, 0.1545], ["Si", 0.0, 0.8333, 0.1545], ["Si", 0.0, 0.3333, 0.1545], ["C", 1.0, 0.5, 0.1673], ["C", 0.1667, 0.8333, 0.1673], ["C", 0.0, 0.0, 0.1673], ["C", 0.1667, 0.3333, 0.1673], ["C", 0.3333, 0.6667, 0.1673], ["C", 0.3333, 0.1667, 0.1673], ["C", 0.5, 0.5, 0.1673], ["C", 0.6667, 0.8333, 0.1673], ["C", 0.5, 1.0, 0.1673], ["C", 0.6667, 0.3333, 0.1673], ["C", 0.8333, 0.6667, 0.1673], ["C", 0.8333, 0.1667, 0.1673], ["Si", 1.0, 0.5, 0.206], ["Si", 0.1667, 0.8333, 0.206], ["Si", 0.0, 0.0, 0.206], ["Si", 0.1667, 0.3333, 0.206], ["Si", 0.3333, 0.6667, 0.206], ["Si", 0.3333, 0.1667, 0.206], ["Si", 0.5, 0.5, 0.206], ["Si", 0.6667, 0.8333, 0.206], ["Si", 0.5, 1.0, 0.206], ["Si", 0.6667, 0.3333, 0.206], ["Si", 0.8333, 0.6667, 0.206], ["Si", 0.8333, 0.1667, 0.206], ["C", 0.1667, 0.6667, 0.2189], ["C", 0.3333, 0.0, 0.2189], ["C", 0.1667, 0.1667, 0.2189], ["C", 0.3333, 0.5, 0.2189], ["C", 0.5, 0.8333, 0.2189], ["C", 0.5, 0.3333, 0.2189], ["C", 0.6667, 0.6667, 0.2189], ["C", 0.8333, 0.0, 0.2189], ["C", 0.6667, 0.1667, 0.2189], ["C", 0.8333, 0.5, 0.2189], ["C", 0.0, 0.8333, 0.2189], ["C", 0.0, 0.3333, 0.2189], ["H", 0.1667, 0.6667, 0.2408], ["H", 0.3333, 0.0, 0.2408], ["H", 0.1667, 0.1667, 0.2408], ["H", 0.3333, 0.5, 0.2408], ["H", 0.5, 0.8333, 0.2408], ["H", 0.5, 0.3333, 0.2408], ["H", 0.6667, 0.6667, 0.2408], ["H", 0.8333, 0.0, 0.2408], ["H", 0.6667, 0.1667, 0.2408], ["H", 0.8333, 0.5, 0.2408], ["H", 0.0, 0.8333, 0.2408], ["H", 0.0, 0.3333, 0.2408], ["Ge", 0.3687, 0.2567, 0.6632], ["O", 0.7432, 0.4154, 0.7512], ["Ge", 0.1786, 0.509, 0.6174], ["O", 0.3315, 0.6614, 0.9677], ["O", 0.0448, 0.0718, 0.7828], ["O", 0.6641, 0.7117, 0.6303], ["O", 0.7962, 0.041, 0.6441], ["O", 0.7209, 0.2072, 0.786], ["O", 0.3051, 0.2062, 0.7529], ["Ge", 0.7037, 0.0508, 0.8029], ["O", 0.0236, 0.03, 0.5944], ["O", 0.9774, 0.3825, 0.9213], ["O", 0.4125, 0.7197, 0.7366], ["B", 0.6375, 0.0844, 0.912], ["O", 0.3455, 0.3588, 0.6899], ["O", 0.1293, 0.8751, 0.756], ["Ge", 0.8389, 0.3275, 0.9474], ["Ge", 0.1268, 0.7621, 0.6274], ["Ge", 0.9335, 0.1059, 0.7106], ["O", 0.3123, 0.1542, 0.9652], ["O", 0.2232, 0.929, 0.6436], ["Ge", 0.3256, 0.5087, 0.9531], ["O", 0.8232, 0.5005, 0.8071], ["O", 0.0975, 0.5836, 0.8749], ["O", 0.3087, 0.5216, 0.9184], ["O", 0.3213, 0.6403, 0.5935], ["Ge", 0.9172, 0.6742, 0.8208], ["O", 0.4808, 0.5061, 0.9653], ["O", 0.0963, 0.0346, 0.8384], ["Ge", 0.1567, 0.0969, 0.9447], ["O", 0.1818, 0.8786, 0.8761], ["O", 0.7049, 0.2249, 0.9203], ["O", 0.3429, 0.4814, 0.781], ["O", 0.5986, 0.3595, 0.8798], ["Ge", 0.6519, 0.9835, 0.6669], ["O", 0.3571, 0.1237, 0.6866], ["O", 0.6878, 0.841, 0.5914], ["Ge", 0.8677, 0.2164, 0.628], ["O", 0.4511, 0.2011, 0.6374], ["O", 0.2032, 0.2188, 0.9184], ["B", 0.913, 0.7161, 0.664], ["O", 0.1783, 0.3298, 0.5924], ["O", 0.3735, 0.8953, 0.7762], ["O", 0.0998, 0.7488, 0.8095], ["Ge", 0.2724, 0.5493, 0.7563], ["Ge", 0.3517, 0.9792, 0.669], ["O", 0.654, 0.8599, 0.9659], ["O", 0.5657, 0.0187, 0.7305], ["O", 0.5208, 0.9905, 0.9669], ["O", 0.1123, 0.3369, 0.876], ["O", 0.6542, 0.3368, 0.5931], ["Ge", 0.4995, 0.5518, 0.6273], ["Ge", 0.1427, 0.0458, 0.7578], ["B", 0.4549, 0.314, 0.8767], ["Ge", 0.9618, 0.9833, 0.8138], ["O", 0.1904, 0.4029, 0.7343], ["Ge", 0.0081, 0.7707, 0.9434], ["O", 0.3452, 0.002, 0.828], ["O", 0.3105, 0.8499, 0.6956], ["O", 0.0083, 0.032, 0.9675], ["B", 0.6025, 0.9417, 0.9533], ["O", 0.5282, 0.4982, 0.743], ["O", 0.5013, 0.4951, 0.5937], ["B", 0.705, 0.0886, 0.7213], ["O", 0.8359, 0.9345, 0.6945], ["O", 0.5449, 0.4566, 0.6546], ["O", 0.0408, 0.2505, 0.6899], ["B", 0.7289, 0.756, 0.605], ["O", 0.8122, 0.7044, 0.5935], ["O", 0.1808, 0.3484, 0.9676], ["O", 0.0295, 0.4983, 0.5944], ["O", 0.1556, 0.6112, 0.7658], ["B", 0.6543, 0.5172, 0.6746], ["Ge", 0.5791, 0.1945, 0.6171], ["Ge", 0.5068, 0.8921, 0.7571], ["O", 0.188, 0.65, 0.6387], ["O", 0.512, 0.037, 0.5956], ["Ge", 0.2385, 0.0202, 0.8533], ["O", 0.7326, 0.1145, 0.6937], ["Ge", 0.1857, 0.7811, 0.7784], ["O", 0.1454, 0.8165, 0.5934], ["O", 0.5263, 0.3433, 0.7916], ["O", 0.5451, 0.9685, 0.822], ["Ge", 0.6889, 0.5126, 0.7307], ["O", 0.6943, 0.3426, 0.9654], ["O", 0.6239, 0.9676, 0.926], ["O", 0.0435, 0.3447, 0.636], ["O", 0.9821, 0.4877, 0.9666], ["O", 0.411, 0.4134, 0.8794], ["O", 0.2053, 0.2002, 0.6437], ["O", 0.6532, 0.9165, 0.7761], ["O", 0.8384, 0.1826, 0.9664], ["Ge", 0.1818, 0.1776, 0.6088], ["O", 0.9057, 0.6763, 0.856], ["Ge", 0.6602, 0.2404, 0.871], ["O", 0.3276, 0.5025, 0.6372], ["Ge", 0.9978, 0.403, 0.8864], ["O", 0.0126, 0.8098, 0.6832], ["O", 0.8455, 0.3259, 0.865], ["Ge", 0.2541, 0.3686, 0.8977], ["O", 0.5522, 0.8049, 0.6818], ["O", 0.5077, 0.9955, 0.6526], ["O", 0.8517, 0.0595, 0.8197], ["O", 0.1548, 0.8163, 0.966], ["O", 0.8539, 0.6921, 0.9647], ["B", 0.4918, 0.0566, 0.8302], ["Ge", 0.7004, 0.3612, 0.7864], ["O", 0.8626, 0.7948, 0.8078], ["Ge", 0.916, 0.8388, 0.7087], ["O", 0.6418, 0.438, 0.6974], ["Ge", 0.4203, 0.3754, 0.7686], ["O", 0.5882, 0.1973, 0.8369], ["O", 0.3228, 0.1706, 0.5917], ["O", 0.082, 0.9362, 0.9256], ["O", 0.7348, 0.2575, 0.6377], ["O", 0.9466, 0.6891, 0.6393], ["O", 0.3544, 0.1714, 0.8718], ["O", 0.8399, 0.1711, 0.5932], ["O", 0.5877, 0.0656, 0.8852], ["O", 0.2492, 0.5679, 0.689], ["Ge", 0.2122, 0.3952, 0.6985], ["O", 0.7705, 0.6535, 0.6727], ["Ge", 0.0376, 0.705, 0.8812], ["Ge", 0.3842, 0.7391, 0.6977], ["O", 0.8272, 0.1216, 0.7365], ["O", 0.9624, 0.6599, 0.9142], ["O", 0.0369, 0.0184, 0.7264], ["O", 0.8197, 0.7001, 0.7317]]}, "structure_after_r2scan": {"lattice_angstrom": [[9.228, 5.328, 0.0], [-9.228, 5.328, 0.0], [0.0, 0.0, 48.894]], "sites_fractional": [["Si", 0.0061, 0.4989, 0.5622], ["Si", 0.164, 0.8273, 0.5609], ["Si", 0.0031, 0.0028, 0.5604], ["Si", 0.1689, 0.3323, 0.5584], ["Si", 0.3314, 0.6606, 0.5613], ["Si", 0.3337, 0.166, 0.5588], ["Si", 0.4994, 0.4972, 0.5598], ["Si", 0.669, 0.8343, 0.5591], ["Si", 0.5025, 0.0043, 0.5619], ["Si", 0.6662, 0.3334, 0.5606], ["Si", 0.8304, 0.6719, 0.5611], ["Si", 0.8352, 0.1663, 0.5603], ["C", 0.1678, 0.665, 0.5477], ["C", 0.3326, 0.9971, 0.5485], ["C", 0.1675, 0.1661, 0.5465], ["C", 0.3346, 0.4985, 0.5469], ["C", 0.4993, 0.8339, 0.5496], ["C", 0.5009, 0.3325, 0.547], ["C", 0.6641, 0.665, 0.5468], ["C", 0.8359, 0.0009, 0.5474], ["C", 0.6687, 0.1678, 0.5479], ["C", 0.8363, 0.5033, 0.5504], ["C", 0.0003, 0.8342, 0.5483], ["C", 0.0011, 0.3324, 0.5476], ["Si", 0.1668, 0.6662, 0.5093], ["Si", 0.3332, 0.9989, 0.5093], ["Si", 0.1664, 0.1664, 0.5083], ["Si", 0.3337, 0.4999, 0.5087], ["Si", 0.4992, 0.8334, 0.5097], ["Si", 0.5002, 0.3333, 0.5087], ["Si", 0.666, 0.6659, 0.5086], ["Si", 0.8342, 0.0003, 0.5089], ["Si", 0.6668, 0.1667, 0.5092], ["Si", 0.8343, 0.501, 0.51], ["Si", 0.9998, 0.8334, 0.5093], ["Si", 0.0, 0.3333, 0.509], ["C", 0.1667, 0.5, 0.4962], ["C", 0.3333, 0.8333, 0.4962], ["C", 0.1667, 1.0, 0.4962], ["C", 0.3333, 0.3333, 0.4962], ["C", 0.5, 0.6667, 0.4962], ["C", 0.5, 0.1667, 0.4962], ["C", 0.6667, 0.5, 0.4962], ["C", 0.8333, 0.8333, 0.4962], ["C", 0.6667, 1.0, 0.4962], ["C", 0.8333, 0.3333, 0.4962], ["C", 0.0, 0.6667, 0.4962], ["C", 0.0, 0.1667, 0.4962], ["Si", 0.1667, 0.5, 0.4575], ["Si", 0.3333, 0.8333, 0.4575], ["Si", 0.1667, 1.0, 0.4575], ["Si", 0.3333, 0.3333, 0.4575], ["Si", 0.5, 0.6667, 0.4575], ["Si", 0.5, 0.1667, 0.4575], ["Si", 0.6667, 0.5, 0.4575], ["Si", 0.8333, 0.8333, 0.4575], ["Si", 0.6667, 1.0, 0.4575], ["Si", 0.8333, 0.3333, 0.4575], ["Si", 0.0, 0.6667, 0.4575], ["Si", 0.0, 0.1667, 0.4575], ["C", 0.1667, 0.6667, 0.4446], ["C", 0.3333, 0.0, 0.4446], ["C", 0.1667, 0.1667, 0.4446], ["C", 0.3333, 0.5, 0.4446], ["C", 0.5, 0.8333, 0.4446], ["C", 0.5, 0.3333, 0.4446], ["C", 0.6667, 0.6667, 0.4446], ["C", 0.8333, 0.0, 0.4446], ["C", 0.6667, 0.1667, 0.4446], ["C", 0.8333, 0.5, 0.4446], ["C", 0.0, 0.8333, 0.4446], ["C", 0.0, 0.3333, 0.4446], ["Si", 0.1667, 0.6667, 0.406], ["Si", 0.3333, 0.0, 0.406], ["Si", 0.1667, 0.1667, 0.406], ["Si", 0.3333, 0.5, 0.406], ["Si", 0.5, 0.8333, 0.406], ["Si", 0.5, 0.3333, 0.406], ["Si", 0.6667, 0.6667, 0.406], ["Si", 0.8333, 0.0, 0.406], ["Si", 0.6667, 0.1667, 0.406], ["Si", 0.8333, 0.5, 0.406], ["Si", 0.0, 0.8333, 0.406], ["Si", 0.0, 0.3333, 0.406], ["C", 1.0, 0.5, 0.3932], ["C", 0.1667, 0.8333, 0.3932], ["C", 0.0, 0.0, 0.3932], ["C", 0.1667, 0.3333, 0.3932], ["C", 0.3333, 0.6667, 0.3932], ["C", 0.3333, 0.1667, 0.3932], ["C", 0.5, 0.5, 0.3932], ["C", 0.6667, 0.8333, 0.3932], ["C", 0.5, 1.0, 0.3932], ["C", 0.6667, 0.3333, 0.3932], ["C", 0.8333, 0.6667, 0.3932], ["C", 0.8333, 0.1667, 0.3932], ["Si", 1.0, 0.5, 0.3545], ["Si", 0.1667, 0.8333, 0.3545], ["Si", 0.0, 0.0, 0.3545], ["Si", 0.1667, 0.3333, 0.3545], ["Si", 0.3333, 0.6667, 0.3545], ["Si", 0.3333, 0.1667, 0.3545], ["Si", 0.5, 0.5, 0.3545], ["Si", 0.6667, 0.8333, 0.3545], ["Si", 0.5, 1.0, 0.3545], ["Si", 0.6667, 0.3333, 0.3545], ["Si", 0.8333, 0.6667, 0.3545], ["Si", 0.8333, 0.1667, 0.3545], ["C", 0.1667, 0.6667, 0.3416], ["C", 0.3333, 0.0, 0.3416], ["C", 0.1667, 0.1667, 0.3416], ["C", 0.3333, 0.5, 0.3416], ["C", 0.5, 0.8333, 0.3416], ["C", 0.5, 0.3333, 0.3416], ["C", 0.6667, 0.6667, 0.3416], ["C", 0.8333, 0.0, 0.3416], ["C", 0.6667, 0.1667, 0.3416], ["C", 0.8333, 0.5, 0.3416], ["C", 0.0, 0.8333, 0.3416], ["C", 0.0, 0.3333, 0.3416], ["H", 0.1667, 0.6667, 0.3197], ["H", 0.3333, 0.0, 0.3197], ["H", 0.1667, 0.1667, 0.3197], ["H", 0.3333, 0.5, 0.3197], ["H", 0.5, 0.8333, 0.3197], ["H", 0.5, 0.3333, 0.3197], ["H", 0.6667, 0.6667, 0.3197], ["H", 0.8333, 0.0, 0.3197], ["H", 0.6667, 0.1667, 0.3197], ["H", 0.8333, 0.5, 0.3197], ["H", 0.0, 0.8333, 0.3197], ["H", 0.0, 0.3333, 0.3197], ["Si", 0.9949, 0.4967, 0.9996], ["Si", 0.1634, 0.8286, 0.9999], ["Si", 0.9997, 0.0048, 0.0009], ["Si", 0.1661, 0.3344, 0.0014], ["Si", 0.3312, 0.6662, 0.0013], ["Si", 0.3286, 0.1631, 0.9989], ["Si", 0.4976, 0.4999, 0.9992], ["Si", 0.6626, 0.8358, 0.9999], ["Si", 0.5017, 0.9982, 0.0006], ["Si", 0.6698, 0.3342, 0.9986], ["Si", 0.8359, 0.6703, 0.999], ["Si", 0.833, 0.168, 0.0001], ["C", 0.1632, 0.6637, 0.0128], ["C", 0.3324, 0.9979, 0.0116], ["C", 0.1673, 0.1682, 0.0135], ["C", 0.3335, 0.5004, 0.0138], ["C", 0.4971, 0.8316, 0.014], ["C", 0.4991, 0.3319, 0.0106], ["C", 0.6664, 0.668, 0.011], ["C", 0.8311, 0.0001, 0.0127], ["C", 0.6661, 0.1672, 0.013], ["C", 0.8318, 0.5025, 0.0127], ["C", 0.0004, 0.8362, 0.0126], ["C", 0.9991, 0.333, 0.0133], ["Si", 0.1657, 0.6658, 0.0514], ["Si", 0.3332, 0.9996, 0.0509], ["Si", 0.1671, 0.167, 0.0516], ["Si", 0.3335, 0.5001, 0.0518], ["Si", 0.4995, 0.8329, 0.0519], ["Si", 0.5, 0.3329, 0.0505], ["Si", 0.6667, 0.6668, 0.0507], ["Si", 0.8327, 0.0001, 0.0514], ["Si", 0.6667, 0.167, 0.0513], ["Si", 0.833, 0.5005, 0.0511], ["Si", 0.0, 0.8336, 0.0513], ["Si", 0.9997, 0.3333, 0.0515], ["C", 0.1667, 0.5, 0.0643], ["C", 0.3333, 0.8333, 0.0643], ["C", 0.1667, 1.0, 0.0643], ["C", 0.3333, 0.3333, 0.0643], ["C", 0.5, 0.6667, 0.0643], ["C", 0.5, 0.1667, 0.0643], ["C", 0.6667, 0.5, 0.0643], ["C", 0.8333, 0.8333, 0.0643], ["C", 0.6667, 1.0, 0.0643], ["C", 0.8333, 0.3333, 0.0643], ["C", 0.0, 0.6667, 0.0643], ["C", 0.0, 0.1667, 0.0643], ["Si", 0.1667, 0.5, 0.103], ["Si", 0.3333, 0.8333, 0.103], ["Si", 0.1667, 1.0, 0.103], ["Si", 0.3333, 0.3333, 0.103], ["Si", 0.5, 0.6667, 0.103], ["Si", 0.5, 0.1667, 0.103], ["Si", 0.6667, 0.5, 0.103], ["Si", 0.8333, 0.8333, 0.103], ["Si", 0.6667, 1.0, 0.103], ["Si", 0.8333, 0.3333, 0.103], ["Si", 0.0, 0.6667, 0.103], ["Si", 0.0, 0.1667, 0.103], ["C", 0.1667, 0.6667, 0.1159], ["C", 0.3333, 0.0, 0.1159], ["C", 0.1667, 0.1667, 0.1159], ["C", 0.3333, 0.5, 0.1159], ["C", 0.5, 0.8333, 0.1159], ["C", 0.5, 0.3333, 0.1159], ["C", 0.6667, 0.6667, 0.1159], ["C", 0.8333, 0.0, 0.1159], ["C", 0.6667, 0.1667, 0.1159], ["C", 0.8333, 0.5, 0.1159], ["C", 0.0, 0.8333, 0.1159], ["C", 0.0, 0.3333, 0.1159], ["Si", 0.1667, 0.6667, 0.1545], ["Si", 0.3333, 0.0, 0.1545], ["Si", 0.1667, 0.1667, 0.1545], ["Si", 0.3333, 0.5, 0.1545], ["Si", 0.5, 0.8333, 0.1545], ["Si", 0.5, 0.3333, 0.1545], ["Si", 0.6667, 0.6667, 0.1545], ["Si", 0.8333, 0.0, 0.1545], ["Si", 0.6667, 0.1667, 0.1545], ["Si", 0.8333, 0.5, 0.1545], ["Si", 0.0, 0.8333, 0.1545], ["Si", 0.0, 0.3333, 0.1545], ["C", 1.0, 0.5, 0.1673], ["C", 0.1667, 0.8333, 0.1673], ["C", 0.0, 0.0, 0.1673], ["C", 0.1667, 0.3333, 0.1673], ["C", 0.3333, 0.6667, 0.1673], ["C", 0.3333, 0.1667, 0.1673], ["C", 0.5, 0.5, 0.1673], ["C", 0.6667, 0.8333, 0.1673], ["C", 0.5, 1.0, 0.1673], ["C", 0.6667, 0.3333, 0.1673], ["C", 0.8333, 0.6667, 0.1673], ["C", 0.8333, 0.1667, 0.1673], ["Si", 1.0, 0.5, 0.206], ["Si", 0.1667, 0.8333, 0.206], ["Si", 0.0, 0.0, 0.206], ["Si", 0.1667, 0.3333, 0.206], ["Si", 0.3333, 0.6667, 0.206], ["Si", 0.3333, 0.1667, 0.206], ["Si", 0.5, 0.5, 0.206], ["Si", 0.6667, 0.8333, 0.206], ["Si", 0.5, 1.0, 0.206], ["Si", 0.6667, 0.3333, 0.206], ["Si", 0.8333, 0.6667, 0.206], ["Si", 0.8333, 0.1667, 0.206], ["C", 0.1667, 0.6667, 0.2189], ["C", 0.3333, 0.0, 0.2189], ["C", 0.1667, 0.1667, 0.2189], ["C", 0.3333, 0.5, 0.2189], ["C", 0.5, 0.8333, 0.2189], ["C", 0.5, 0.3333, 0.2189], ["C", 0.6667, 0.6667, 0.2189], ["C", 0.8333, 0.0, 0.2189], ["C", 0.6667, 0.1667, 0.2189], ["C", 0.8333, 0.5, 0.2189], ["C", 0.0, 0.8333, 0.2189], ["C", 0.0, 0.3333, 0.2189], ["H", 0.1667, 0.6667, 0.2408], ["H", 0.3333, 0.0, 0.2408], ["H", 0.1667, 0.1667, 0.2408], ["H", 0.3333, 0.5, 0.2408], ["H", 0.5, 0.8333, 0.2408], ["H", 0.5, 0.3333, 0.2408], ["H", 0.6667, 0.6667, 0.2408], ["H", 0.8333, 0.0, 0.2408], ["H", 0.6667, 0.1667, 0.2408], ["H", 0.8333, 0.5, 0.2408], ["H", 0.0, 0.8333, 0.2408], ["H", 0.0, 0.3333, 0.2408], ["Ge", 0.3641, 0.2283, 0.6629], ["O", 0.733, 0.3749, 0.7507], ["Ge", 0.1766, 0.4909, 0.6169], ["O", 0.3299, 0.6569, 0.9676], ["O", 0.0457, 0.0423, 0.7845], ["O", 0.659, 0.6979, 0.631], ["O", 0.7973, 0.0204, 0.6451], ["O", 0.7227, 0.1806, 0.7874], ["O", 0.296, 0.1606, 0.7536], ["Ge", 0.6943, 0.0214, 0.8047], ["O", 0.0213, 0.024, 0.5946], ["O", 0.9707, 0.3686, 0.922], ["O", 0.4074, 0.685, 0.7378], ["B", 0.627, 0.0698, 0.9126], ["O", 0.3452, 0.3342, 0.6898], ["O", 0.1141, 0.8309, 0.7584], ["Ge", 0.8322, 0.3191, 0.9481], ["Ge", 0.1257, 0.7392, 0.6267], ["Ge", 0.926, 0.0659, 0.7107], ["O", 0.3079, 0.1471, 0.9653], ["O", 0.2151, 0.8987, 0.6456], ["Ge", 0.3247, 0.5039, 0.9536], ["O", 0.8171, 0.4766, 0.8057], ["O", 0.0907, 0.5648, 0.8758], ["O", 0.3078, 0.5093, 0.9185], ["O", 0.3199, 0.6309, 0.5941], ["Ge", 0.9126, 0.6444, 0.8218], ["O", 0.4797, 0.5022, 0.9656], ["O", 0.0848, 0.0106, 0.841], ["Ge", 0.151, 0.0839, 0.9452], ["O", 0.1765, 0.8555, 0.8766], ["O", 0.6981, 0.2125, 0.92], ["O", 0.3397, 0.4422, 0.7811], ["O", 0.588, 0.3451, 0.8805], ["Ge", 0.6486, 0.9496, 0.6671], ["O", 0.3483, 0.0947, 0.687], ["O", 0.6843, 0.8315, 0.5924], ["Ge", 0.8635, 0.1956, 0.6283], ["O", 0.4501, 0.1671, 0.6394], ["O", 0.1921, 0.2026, 0.9185], ["B", 0.9112, 0.6833, 0.6639], ["O", 0.177, 0.325, 0.5931], ["O", 0.364, 0.86, 0.7774], ["O", 0.0962, 0.7117, 0.8116], ["Ge", 0.2689, 0.5124, 0.7569], ["Ge", 0.3492, 0.9516, 0.6698], ["O", 0.6498, 0.8545, 0.9667], ["O", 0.5619, 0.9848, 0.7324], ["O", 0.5169, 0.9854, 0.9674], ["O", 0.1012, 0.3177, 0.8768], ["O", 0.6532, 0.3289, 0.594], ["Ge", 0.4967, 0.5358, 0.627], ["Ge", 0.1313, 0.0033, 0.759], ["B", 0.4434, 0.2953, 0.8775], ["Ge", 0.9564, 0.9553, 0.8153], ["O", 0.1886, 0.366, 0.7349], ["Ge", 0.0034, 0.7594, 0.9443], ["O", 0.3376, 0.9878, 0.829], ["O", 0.3112, 0.824, 0.6972], ["O", 0.0037, 0.025, 0.9677], ["B", 0.5952, 0.9326, 0.9542], ["O", 0.5155, 0.4511, 0.7417], ["O", 0.5011, 0.4865, 0.5934], ["B", 0.6999, 0.0479, 0.7229], ["O", 0.8324, 0.8962, 0.6941], ["O", 0.5405, 0.4317, 0.6536], ["O", 0.0376, 0.2135, 0.6911], ["B", 0.725, 0.7455, 0.6055], ["O", 0.8104, 0.6967, 0.5941], ["O", 0.1785, 0.345, 0.9676], ["O", 0.0287, 0.4923, 0.5952], ["O", 0.1522, 0.5717, 0.7681], ["B", 0.6497, 0.4856, 0.6733], ["Ge", 0.579, 0.1811, 0.6163], ["Ge", 0.4978, 0.8553, 0.7585], ["O", 0.1859, 0.6282, 0.6395], ["O", 0.5098, 0.0241, 0.5956], ["Ge", 0.232, 0.0015, 0.8554], ["O", 0.7297, 0.0743, 0.6954], ["Ge", 0.1776, 0.7407, 0.7801], ["O", 0.1467, 0.8116, 0.5941], ["O", 0.5191, 0.3054, 0.7913], ["O", 0.5367, 0.9516, 0.8237], ["Ge", 0.6777, 0.4693, 0.7295], ["O", 0.6885, 0.3349, 0.9654], ["O", 0.6129, 0.9541, 0.9266], ["O", 0.0384, 0.3262, 0.6366], ["O", 0.9759, 0.4818, 0.9666], ["O", 0.3948, 0.3907, 0.8786], ["O", 0.2038, 0.1803, 0.6435], ["O", 0.6403, 0.8816, 0.779], ["O", 0.8331, 0.1753, 0.9667], ["Ge", 0.1797, 0.1693, 0.6085], ["O", 0.8969, 0.6495, 0.8568], ["Ge", 0.6514, 0.2264, 0.8727], ["O", 0.3256, 0.4851, 0.6377], ["Ge", 0.9879, 0.3842, 0.8872], ["O", 0.0074, 0.7678, 0.6845], ["O", 0.8357, 0.311, 0.8657], ["Ge", 0.2443, 0.3534, 0.8986], ["O", 0.5508, 0.7719, 0.6835], ["O", 0.502, 0.9585, 0.654], ["O", 0.8425, 0.0274, 0.8207], ["O", 0.1515, 0.8102, 0.9664], ["O", 0.849, 0.6858, 0.9651], ["B", 0.4847, 0.0428, 0.8313], ["Ge", 0.695, 0.3295, 0.7865], ["O", 0.8642, 0.7685, 0.8083], ["Ge", 0.9059, 0.7963, 0.709], ["O", 0.6372, 0.4022, 0.6957], ["Ge", 0.411, 0.3331, 0.7681], ["O", 0.5813, 0.1826, 0.838], ["O", 0.3256, 0.1692, 0.5924], ["O", 0.0764, 0.9231, 0.926], ["O", 0.7272, 0.2311, 0.6385], ["O", 0.945, 0.6624, 0.6389], ["O", 0.3475, 0.1485, 0.8746], ["O", 0.8341, 0.1589, 0.5935], ["O", 0.5747, 0.0497, 0.8858], ["O", 0.2386, 0.5358, 0.6912], ["Ge", 0.2075, 0.3624, 0.6989], ["O", 0.7674, 0.6214, 0.6723], ["Ge", 0.0302, 0.6846, 0.8826], ["Ge", 0.379, 0.708, 0.6977], ["O", 0.8216, 0.0761, 0.7378], ["O", 0.9548, 0.6451, 0.9152], ["O", 0.0236, 0.9731, 0.7279], ["O", 0.805, 0.658, 0.7317]]}, "definitions": "The barrier for holes is the channel's valence edge less the insulator's, and that for electrons is the insulator's conduction edge less the channel's. By our own rule, the glass's valence edge passes over one filled level for every 20 anions, which in oxides usually puts it 0.2 to 0.7 eV under the highest, and with nitrogen can put it further. Its conduction edge passes over up to as many empty levels that are spread over fewer than ten atoms.", "run_times": ["r²SCAN and HSE06 on the channel's crystal (8 atoms): 8 s on 16 vCPUs (Intel Xeon).", "melt, quench and vibrations of the glass with PET-MAD, 6 runs (116 atoms): 2,607 to 2,742 s each on 4 vCPUs (AMD EPYC).", "r²SCAN relaxation of the glass in the DFT code, 6 runs (116 atoms): 144 to 982 s each on 16 vCPUs (AMD EPYC, Intel Xeon).", "levels of the glass in the DFT code, once with HSE06 and twice with dielectric-dependent PBE0, 6 runs (116 atoms): 396 to 903 s each on 16 vCPUs (AMD EPYC, Intel Xeon).", "melt and quench of the insulator on the channel with PET-MAD, 10 runs (296 atoms): 1,348 to 2,479 s each on 16 vCPUs (AMD EPYC).", "r²SCAN relaxation of the stack in the DFT code, 10 runs (392 atoms): 309 to 595 s each on 16 vCPUs (AMD EPYC, Intel Xeon)."]}